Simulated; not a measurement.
{"formula": "Cs2AuBr7", "space_group": "I4/mmm", "property": "effective masses", "method": {"name": "r²SCAN+rVV10 without spin–orbit coupling or phonons, as the bare bands' conductivity masses, averaged over each edge's carriers at 300 K", "program": "The DFT code and BoltzTraP2 26.3.1", "known_error": "We have no test on the edges of a gap that may lie between d levels, whose masses depend strongly on the functional."}, "notes": ["A carrier's mass is the harmonic mean over directions.", "The distance to the next band is the least at one k-point, among the states within 0.1 eV of the edge.", "Values are capped at 50 mₑ. A heavier mass is only rough, and the interpolation's noise can make it far too light.", "Coordinates of k are in the reciprocal axes of the conventional cell.", "The remaining notes are on the crystal's structure and ground state.", "In our tests on compounds of Rh, Ir, Pd, Pt or Au with oxygen or a halogen, the gap in r²SCAN+rVV10 was typically 30 to 50% narrower than HSE06's, which may itself be too wide."], "structure": {"cell": {"a": 7.983, "c": 11.236}, "sites": [["Cs", "4d", 0, 0.5, 0.25], ["Au", "2a", 0, 0, 0], ["Br", "2b", 0, 0, 0.5], ["Br", "4e", 0, 0, 0.2727], ["Br", "8h", 0.2181, 0.2181, 0]], "relaxed_in": "r²SCAN+rVV10", "starting_structure": "a calculated one from the Alexandria database"}, "values": {"electron_mass_mₑ": 0.36, "electron_masses_by_direction_mₑ": {"in the ab plane": 0.24, "along c": "over 50"}, "electron_density_of_states_mass_mₑ": 1.4, "effective_density_of_conduction_states_at_300_K_per_cm3": 4.4e+19, "conduction_bottom_at": "zone-boundary point k = (0.5, 0.5, 0)", "distance_to_the_next_conduction_band_eV": 0.71, "hole_mass_mₑ": 0.77, "hole_masses_by_direction_mₑ": {"in the ab plane": 1.1, "along c": 0.48}, "hole_density_of_states_mass_mₑ": 8.0, "effective_density_of_valence_states_at_300_K_per_cm3": 5.6e+20, "valence_top_at": "near k = (0.61, 0.06, 0)", "distance_to_the_next_valence_band_eV": 0.0}, "ground_state": {"method": "r²SCAN+rVV10", "program": "dft", "energy_above_hull_meV_per_atom": 2, "magnetic_order": "none"}, "notes_on_the_results": {"notes": ["Electrons, whose edge lies at the zone-boundary point k = (0.5, 0.5, 0): 0.24 mₑ in the ab plane and 9700 along c, with a harmonic mean of 0.36. Their density-of-states mass, with all bands and valleys, is 1.45 mₑ. At the edge's own wavevector, the next band lies 0.82 eV higher. Among the states within 0.1 eV of the edge, that vertical distance falls to about 0.71 eV."]}, "run_times": {"this_property": ["r²SCAN+rVV10 single point with band energies, 2 runs (10 atoms, 3×3×3 k-mesh): 4 s (bands at 2 k-points) and 18 s (bands at 22 k-points) on 4 vCPUs (AMD EPYC).", "r²SCAN+rVV10 single point with band energies, 5 runs (10 atoms, 3×3×3 k-mesh): from 8 s (bands at 124 k-points) to 21 s (bands at 320 k-points) on 16 vCPUs (AMD EPYC), summing to 64 s.", "BoltzTraP2, band interpolation and Boltzmann transport (10 atoms, 7 bands, 610 irreducible k-points): 10 s on 4 vCPUs (Intel Xeon).", "Together these used 19 vCPU-minutes."]}}